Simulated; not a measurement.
{"formula": "Sc3IrZn8", "space_group": "R3m", "property": "relaxed structure and formation energy", "method": {"name": "r²SCAN", "program": "dft", "known_error": "On alloys and other crystals with few anions or none in our tests, it missed measured formation enthalpies by 0.05 eV per atom and volumes by 1.5% on average. Its competing phases and elements may have used any of our builds. Put on one zero, their energies agreed within 0.13 meV per atom in nine of ten, but about one magnetic run in fifty ended in another state."}, "notes": ["A learned potential took the relaxation's first steps, and DFT finished it. No distortion of lower symmetry was looked for, except any that an order of spins or orbitals brings, so the crystal may be unstable against one.", "The values with spin–orbit coupling rest on a further run, with no atom moved. All the others leave it out.", "The hull is built from a list of measured and predicted phases of these elements, in the same method. Most of those were relaxed by a learned potential and then loosely by DFT, which in a few left the potential's cell as it was.", "In our tests the cohesive energies of 22 transition metals missed by 0.4 eV per atom on average, and a compound carries its elements' errors in proportion.", "The states at the Fermi level are averaged over about 0.1 eV.", "A label such as Sc1 counts that element's sites, in the structure's order.", "The formation energy is relative to hcp Sc (ferromagnetic in r²SCAN, unlike the real metal; the moments lower that metal by about 40 meV per Sc atom), fcc Ir and hcp Zn.", "Our list of phases has no other structure of this formula, so none was compared."], "values": {"formation_energy_eV_per_atom": -0.41, "energy_above_hull_meV_per_atom": 52, "cohesive_energy_eV_per_atom": 2.99, "band_gap_eV": 0.0, "states_at_fermi_level_per_eV_per_atom": 0.36, "unenhanced_sommerfeld_coefficient_mJ_per_K2_per_mol_of_atoms": 0.86, "density_g_per_cm3": 7.62, "volume_Å3_per_atom": 15.44, "magnetic_order": "none", "formation_energy_with_spin_orbit_eV_per_atom": -0.408, "band_gap_with_spin_orbit_eV": 0.0, "states_at_fermi_level_with_spin_orbit_per_eV_per_atom": 0.37, "dimensions_of_bonding": 3, "is_polar": true, "nearest_neighbours_Å": {"Zn–Zn": 2.51, "Sc–Ir": 2.76, "Sc–Zn": 2.87}, "neighbours": {"Sc1": "12 Zn (3 at 2.88, 3 at 2.95 and 6 at 3.00 Å), 3 Ir at 3.11 Å and 1 Sc at 3.15 Å", "Sc2": "12 Zn (6 at 2.96, 3 at 2.98 and 3 at 3.10 Å) and 4 Sc (1 at 3.15 and 3 at 3.23 Å)", "Sc3": "1 Ir at 2.76 Å, 12 Zn (6 at 2.87, 3 at 3.02 and 3 at 3.27 Å) and 3 Sc at 3.23 Å", "Ir": "4 Sc (1 at 2.76 and 3 at 3.11 Å) and 12 Zn (6 at 2.89, 3 at 2.99 and 3 at 3.05 Å)", "Zn1": "6 Zn (3 at 2.51 and 3 at 2.53 Å), 3 Sc at 2.95 Å and 3 Ir at 2.99 Å [icosahedron]", "Zn2": "6 Zn (3 at 2.57 and 3 at 2.60 Å) and 6 Sc (3 at 2.98 and 3 at 3.02 Å) [icosahedron]", "Zn3": "6 Zn at 2.51 to 2.57 Å, 4 Sc (2 at 2.87, 1 at 2.88 and 1 at 3.10 Å) and 2 Ir at 2.89 Å [icosahedron]", "Zn4": "6 Zn at 2.51 to 2.60 Å, 5 Sc (2 at 2.96, 2 at 3.00 and 1 at 3.27 Å) and 1 Ir at 3.05 Å [icosahedron]"}, "lowest_mixture_of_other_formulas": [{"formula": "ScZn3", "space_group": "Pnma", "share_of_atoms": 0.619, "formation_energy_eV_per_atom": -0.359, "structure_is_by_analogy": true}, {"formula": "ScIrZn4", "space_group": "F-43m", "share_of_atoms": 0.286, "formation_energy_eV_per_atom": -0.517, "structure_is_from": "Alexandria"}, {"formula": "Sc4Ir3Zn", "space_group": "R-3m", "share_of_atoms": 0.095, "formation_energy_eV_per_atom": -0.968, "structure_is_by_analogy": true}], "energy_above_that_mixture_meV_per_atom": 52}, "structure": {"cell": {"a": 5.055, "c": 25.114}, "sites": [["Sc", "3a", 0, 0, 0], ["Sc", "3a", 0, 0, 0.1256], ["Sc", "3a", 0, 0, 0.5139], ["Ir", "3a", 0, 0, 0.6238], ["Zn", "3a", 0, 0, 0.3156], ["Zn", "3a", 0, 0, 0.8169], ["Zn", "9b", 0.167, 0.833, 0.9011], ["Zn", "9b", 0.1682, 0.8318, 0.3975]], "relaxed_in": "r²SCAN", "before_relaxation": {"source": "a calculated one from the Alexandria database", "space_group": "R3m", "cell": {"a": 5.116, "c": 25.327}, "sites": [["Sc", "3a", 0, 0, 0], ["Sc", "3a", 0, 0, 0.125], ["Sc", "3a", 0, 0, 0.5138], ["Ir", "3a", 0, 0, 0.6233], ["Zn", "3a", 0, 0, 0.3157], ["Zn", "3a", 0, 0, 0.8165], ["Zn", "9b", 0.167, 0.833, 0.9007], ["Zn", "9b", 0.1679, 0.8321, 0.3977]]}}, "notes_on_the_results": {"notes": ["No lower state came from starting with parallel or opposed spins. The first, coarse run had moments, which died in the relaxation."]}, "run_times": {"relaxation_and_ground_state": ["The learned potential PET-MAD, first guess at the structure, which DFT may not use (12 atoms): 14 s on 4 vCPUs (Intel Xeon).", "r²SCAN single point, 8 runs (12 atoms): from 10 s (196 k-points, light settings) to 62 s (196 k-points, spin-polarised, light settings) on 4 vCPUs, summing to 3.7 min.", "r²SCAN single point, 4 runs (24 atoms, spin-polarised, light settings): from 18 s to 64 s (both of those: 98 k-points) on 16 vCPUs, summing to 2.8 min.", "r²SCAN relaxation, 2 runs (12 atoms, 242 k-points, spin-polarised, 5 steps): 24 to 46 s each on 16 vCPUs.", "r²SCAN single point with band energies (12 atoms, 256 k-points, bands at 150 k-points): 23 s on 16 vCPUs (Intel Xeon).", "r²SCAN single point with density of states (12 atoms, 108 k-points, 864-point k-mesh for the density of states): 9 s on 16 vCPUs (AMD EPYC).", "r²SCAN+SOC single point with density of states (12 atoms, 108 k-points, 864-point k-mesh for the density of states): 42 s on 16 vCPUs (Intel Xeon).", "Together these used 99 vCPU-minutes."]}}